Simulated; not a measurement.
{"material": "amorphous SiO₂/largely crystalline HfO₂ with an oxide layer of 50% Be and 50% Ge", "family": "dipole layers between amorphous silica and largely crystalline hafnia", "design": {"dopant": "Be", "codopant": "Ge", "share": 50}, "added_cations_1e14_per_cm2": {"Be": 3.63, "Ge": 3.63}, "method": "Learned potentials made this structure. NEP89 quenched the two films, and PET-MAD relaxed them, and then, with every mass set to 25 u, melted the middle of the stack at 5000 K, held it at 3200 K for 4.5 ps, cooled it to 1400 K in 9 ps and then to 100 K, and relaxed it. r²SCAN at 500 eV (PAW, Γ point, dipole correction) then relaxed it for up to 12 steps, towards 0.12 eV/Å. Atoms tagged 0 stayed where the potentials put them, and those tagged 2 moved as one body. The undoped stacks' and crystalline oxides' values were calculated beforehand in the DFT code, with the same PAW files. A threshold shift is the vacuum step of a blank, which is the same stack with a layer of HfO₂, less this stack's.", "check_against_measurements": "This method missed its check: for six elements, differences between mean shifts were 0.32 V off, where 0.25 was allowed and predicting no change gives 0.44. That supports a large change's direction, and not its size. The other quantities are unchecked. No measured shift was compared for Be. No measured shift was compared for Ge.", "limits": "There is no silicon channel, gate metal or fixed charge, and the layer was put at the interface by hand. The potentials have no explicit long-range electrostatics. PET-MAD's energies favour large dipoles more than r²SCAN's do, so it probably exaggerates differences between layers. The slab's free faces can set its gap. The melt's height is fixed by an assumed volume for each oxide, which the added thickness mostly repeats.", "note": "This is one small glass. Its step scatters from glass to glass by 0.6 to 1.2 V, depending on the layer, so only the mean of many is a prediction. A state's shares are as the DFT code divides it among the atoms, and another division would give other shares.", "zero_of_the_shifts": "The blank only adds HfO₂ to HfO₂, which should shift nothing, yet its vacuum step lies 0.26 ± 0.05 V from that of the stack with no layer, for an unknown cause. So the zero of these shifts is unsure by about that much, and those from the blank were mostly more negative than the measured ones.", "threshold_shift_of_all_cells_V": {"mean": 0.158, "standard_error": 0.072, "cells": 126, "mean_from_the_stack_with_no_layer": 0.423}, "r2SCAN": {"vacuum_step_hafnia_less_silica_eV": -2.381, "slab_gap_eV": 3.857, "highest_filled_state_shares": {"O": 0.95, "Si": 0.0, "Hf": 0.01, "Ge": 0.02, "Be": 0.02}, "lowest_empty_state_shares": {"O": 0.38, "Si": 0.0, "Hf": 0.62, "Ge": 0.0, "Be": 0.0}, "threshold_shift_V": -0.005, "largest_force_left_eV_per_angstrom": 0.118, "dopants": {"Be": {"effective_coordination_number": 2.93, "oxygen_bond_angstrom": 1.552, "share_of_its_oxygens_on_Si": 0.64, "share_of_its_oxygens_on_Hf": 0.27}, "Ge": {"effective_coordination_number": 3.95, "oxygen_bond_angstrom": 1.752, "share_of_its_oxygens_on_Si": 0.5, "share_of_its_oxygens_on_Hf": 0.14}}, "Si_O_Si_bridges": 39, "oxygens_on_one_Si": 18, "O_O_bonds": 0}, "structure_from_the_learned_potentials": {"cell_angstrom": [10.5, 10.5, 28.0], "elements": "O Si Si Si O O O Si O O O Si Si O Si O Si Si Si O Si O O Si O O O Si Si O O O O O Si O O Si O O Si O O O O Si O O Si O O O O Si O Si O O O Si Si O O Si O O O O O O O O Hf O O Hf O O O O Hf O O Hf Hf O Hf O O O Hf O Hf O O O O O Hf O Hf O O O Hf O O Hf O O Hf Hf O O Hf O O O O Hf Hf O O O O Hf O Hf O O Hf O O O Hf O O O Hf O Hf O O Hf Ge Be O O O O Ge O O Ge Be O Be O Ge O Be O O O", "tags": "11100011111001000110111001011001110001011000001100101011000001110010000121212211121221122211111221212111221211112122221122111122221211222222112111111111111111111111", "positions_angstrom": [[6.488, 2.616, 10.116], [5.124, 3.222, 10.838], [6.462, 7.283, 9.033], [1.159, 3.825, 5.807], [6.919, 7.622, 5.823], [6.469, 1.469, 6.044], [4.119, 2.114, 11.385], [10.4, 2.652, 10.562], [1.658, 8.96, 12.682], [7.808, 0.671, 11.114], [4.185, 8.165, 13.405], [8.874, 3.632, 6.132], [10.361, 4.846, 8.308], [8.378, 0.448, 13.673], [3.841, 4.795, 5.611], [1.033, 4.197, 7.394], [7.846, 0.888, 6.722], [7.021, 1.102, 9.754], [4.595, 9.611, 9.764], [4.77, 3.497, 5.212], [3.256, 3.827, 15.822], [9.958, 1.318, 9.678], [1.556, 6.384, 13.459], [8.081, 8.376, 6.706], [1.217, 0.791, 8.044], [9.696, 8.059, 14.417], [1.856, 8.238, 7.224], [3.145, 9.443, 16.032], [0.38, 0.068, 9.188], [8.982, 2.022, 6.426], [10.392, 9.069, 8.676], [7.299, 6.336, 10.064], [5.341, 8.172, 9.825], [9.629, 6.67, 12.036], [2.26, 1.358, 6.941], [3.602, 4.779, 7.21], [3.718, 9.927, 8.434], [7.186, 10.424, 14.674], [2.317, 4.683, 5.018], [10.096, 4.034, 9.704], [8.236, 1.532, 12.438], [7.567, 8.204, 8.266], [1.594, 2.268, 5.792], [10.159, 4.002, 5.181], [4.715, 6.122, 5.289], [6.066, 3.047, 6.095], [5.457, 4.244, 12.068], [5.689, 0.237, 9.725], [0.318, 7.854, 7.7], [0.245, 6.421, 8.474], [1.282, 10.246, 10.478], [8.157, 9.908, 6.165], [3.712, 9.721, 11.127], [4.162, 3.597, 8.152], [2.211, 0.993, 12.617], [6.64, 4.068, 13.192], [7.372, 3.883, 5.571], [3.384, 2.216, 7.753], [7.768, 0.681, 8.307], [3.17, 9.232, 7.058], [5.41, 7.195, 6.299], [4.27, 4.033, 9.686], [3.879, 5.282, 15.646], [2.248, 10.059, 11.705], [5.585, 6.609, 7.814], [2.811, 0.039, 6.165], [9.528, 2.424, 11.953], [9.612, 7.793, 6.579], [8.996, 4.578, 7.455], [4.389, 8.449, 6.367], [5.712, 3.369, 7.667], [6.857, 7.546, 12.502], [4.257, 10.461, 22.553], [4.377, 3.1, 16.824], [5.73, 10.462, 21.168], [3.368, 0.008, 18.89], [2.965, 8.719, 22.925], [8.25, 6.961, 20.974], [9.566, 8.667, 19.184], [6.968, 8.544, 19.288], [8.405, 3.574, 18.807], [8.253, 3.462, 20.975], [7.566, 9.112, 15.643], [4.257, 3.462, 22.556], [6.842, 5.215, 21.459], [1.036, 1.369, 15.451], [0.2, 5.304, 16.896], [5.725, 6.963, 21.166], [0.158, 1.711, 22.976], [0.158, 8.713, 22.978], [5.985, 8.838, 17.446], [9.67, 1.836, 19.04], [5.986, 1.679, 17.486], [9.412, 7.421, 16.962], [1.962, 5.074, 19.397], [3.004, 10.463, 20.967], [5.405, 8.711, 22.981], [10.159, 5.414, 15.027], [9.509, 3.462, 22.556], [9.845, 3.409, 17.119], [1.591, 5.216, 21.454], [2.092, 8.41, 15.326], [1.542, 6.832, 17.481], [3.03, 2.968, 14.46], [1.595, 1.714, 21.452], [0.473, 6.965, 21.163], [9.57, 5.382, 18.59], [6.845, 1.712, 21.461], [4.284, 8.46, 18.628], [7.156, 1.848, 19.293], [3.041, 6.813, 18.877], [8.197, 6.928, 18.799], [5.729, 3.463, 21.169], [7.193, 5.225, 19.398], [1.594, 8.714, 21.451], [0.478, 10.464, 21.162], [0.156, 5.213, 22.978], [5.403, 5.213, 22.982], [1.816, 8.718, 19.354], [3.275, 3.528, 18.812], [9.507, 6.963, 22.555], [8.255, 10.456, 20.975], [10.096, 10.459, 17.392], [5.982, 9.755, 13.716], [4.438, 1.836, 19.094], [8.664, 0.078, 18.966], [3.002, 3.464, 20.972], [9.512, 10.46, 22.555], [8.216, 5.215, 22.929], [8.218, 1.714, 22.93], [5.738, 5.062, 16.56], [2.962, 5.218, 22.925], [6.625, 6.822, 17.203], [4.574, 8.652, 15.862], [6.843, 8.712, 21.459], [2.998, 6.972, 20.969], [0.477, 3.465, 21.163], [2.966, 1.715, 22.924], [4.254, 6.964, 22.554], [5.406, 1.712, 22.981], [0.462, 8.63, 17.773], [2.201, 9.982, 17.232], [8.216, 8.712, 22.932], [0.489, 1.799, 17.384], [2.331, 1.367, 14.351], [4.663, 9.39, 14.38], [7.097, 2.516, 13.046], [3.479, 0.066, 14.838], [1.96, 3.824, 16.899], [4.329, 5.278, 18.366], [7.893, 6.427, 11.746], [6.522, 1.1, 15.569], [6.307, 4.549, 14.711], [10.272, 6.608, 13.696], [8.811, 8.153, 15.619], [4.665, 0.075, 17.353], [2.65, 2.212, 11.519], [1.916, 1.72, 18.906], [2.481, 7.81, 13.698], [1.455, 2.739, 10.86], [5.759, 8.365, 12.935], [7.881, 4.922, 12.613], [7.161, 10.48, 17.729], [6.934, 3.576, 17.342]]}, "structure_after_r2SCAN": {"cell_angstrom": [10.5, 10.5, 28.0], "elements": "O Si Si Si O O O Si O O O Si Si O Si O Si Si Si O Si O O Si O O O Si Si O O O O O Si O O Si O O Si O O O O Si O O Si O O O O Si O Si O O O Si Si O O Si O O O O O O O O Hf O O Hf O O O O Hf O O Hf Hf O Hf O O O Hf O Hf O O O O O Hf O Hf O O O Hf O O Hf O O Hf Hf O O Hf O O O O Hf Hf O O O O Hf O Hf O O Hf O O O Hf O O O Hf O Hf O O Hf Ge Be O O O O Ge O O Ge Be O Be O Ge O Be O O O", "tags": "11100011111001000110111001011001110001011000001100101011000001110010000121212211121221122211111221212111221211112122221122111122221211222222112111111111111111111111", "positions_angstrom": [[6.521, 2.57, 10.104], [5.151, 3.162, 10.81], [6.502, 7.235, 9.008], [1.159, 3.825, 5.807], [6.919, 7.622, 5.823], [6.469, 1.469, 6.044], [4.163, 2.038, 11.352], [10.464, 2.63, 10.518], [1.787, 8.757, 12.573], [7.887, 0.591, 11.041], [4.428, 7.897, 13.08], [8.874, 3.632, 6.132], [10.361, 4.846, 8.308], [8.593, 0.256, 13.52], [3.841, 4.795, 5.611], [1.033, 4.197, 7.394], [7.846, 0.888, 6.722], [7.043, 1.062, 9.739], [4.639, 9.559, 9.722], [4.77, 3.497, 5.212], [3.5, 3.517, 15.637], [9.97, 1.322, 9.639], [1.823, 6.087, 13.018], [8.081, 8.376, 6.706], [1.217, 0.791, 8.044], [9.969, 7.707, 14.147], [1.856, 8.238, 7.224], [3.357, 9.029, 15.728], [0.369, 0.06, 9.164], [8.982, 2.022, 6.426], [10.392, 9.069, 8.676], [7.36, 6.197, 9.92], [5.415, 8.127, 9.858], [9.866, 6.364, 11.744], [2.26, 1.358, 6.941], [3.602, 4.779, 7.21], [3.718, 9.927, 8.434], [7.393, 10.118, 14.43], [2.317, 4.683, 5.018], [10.127, 4.026, 9.705], [8.378, 1.405, 12.359], [7.567, 8.204, 8.266], [1.594, 2.268, 5.792], [10.159, 4.002, 5.181], [4.715, 6.122, 5.289], [6.066, 3.047, 6.095], [5.544, 4.14, 12.058], [5.72, 0.19, 9.721], [0.318, 7.854, 7.7], [0.245, 6.421, 8.474], [1.252, 10.173, 10.444], [8.157, 9.908, 6.165], [3.733, 9.638, 11.056], [4.162, 3.597, 8.152], [2.243, 0.84, 12.488], [6.815, 3.914, 13.054], [7.372, 3.883, 5.571], [3.384, 2.216, 7.753], [7.768, 0.681, 8.307], [3.17, 9.232, 7.058], [5.41, 7.195, 6.299], [4.287, 4.007, 9.696], [4.126, 4.972, 15.494], [2.263, 9.912, 11.604], [5.585, 6.609, 7.814], [2.811, 0.039, 6.165], [9.647, 2.34, 11.929], [9.612, 7.793, 6.579], [8.996, 4.578, 7.455], [4.389, 8.449, 6.367], [5.712, 3.369, 7.667], [7.206, 7.391, 12.369], [4.518, 10.08, 22.291], [4.599, 2.746, 16.622], [5.99, 10.081, 20.906], [3.605, -0.375, 18.625], [3.225, 8.337, 22.663], [8.51, 6.579, 20.711], [9.825, 8.272, 18.93], [7.238, 8.221, 19.03], [8.652, 3.214, 18.539], [8.513, 3.08, 20.712], [7.802, 8.78, 15.344], [4.518, 3.08, 22.293], [7.102, 4.833, 21.197], [1.282, 1.022, 15.291], [0.432, 4.951, 16.61], [5.985, 6.581, 20.903], [0.419, 1.33, 22.714], [0.418, 8.332, 22.716], [6.23, 8.502, 17.168], [9.894, 1.467, 18.801], [6.222, 1.323, 17.26], [9.639, 7.062, 16.672], [2.206, 4.7, 19.146], [3.264, 10.081, 20.705], [5.666, 8.329, 22.719], [10.519, 5.077, 14.712], [9.77, 3.08, 22.294], [10.067, 3.063, 16.867], [1.851, 4.835, 21.192], [2.37, 7.949, 15.039], [1.768, 6.455, 17.23], [3.284, 2.664, 14.28], [1.855, 1.332, 21.19], [0.734, 6.584, 20.901], [9.802, 5.031, 18.324], [7.105, 1.33, 21.199], [4.532, 8.064, 18.342], [7.399, 1.467, 19.047], [3.274, 6.442, 18.619], [8.443, 6.57, 18.533], [5.99, 3.081, 20.906], [7.43, 4.86, 19.131], [1.854, 8.333, 21.189], [0.739, 10.082, 20.9], [0.416, 4.832, 22.716], [5.663, 4.832, 22.719], [2.063, 8.342, 19.093], [3.522, 3.15, 18.578], [9.768, 6.581, 22.293], [8.516, 10.074, 20.713], [10.352, 10.09, 17.164], [6.193, 9.524, 13.432], [4.667, 1.463, 18.877], [8.906, -0.317, 18.705], [3.262, 3.083, 20.709], [9.772, 10.078, 22.292], [8.476, 4.833, 22.667], [8.479, 1.333, 22.668], [5.987, 4.748, 16.418], [3.222, 4.837, 22.662], [6.886, 6.506, 16.982], [4.838, 8.345, 15.563], [7.103, 8.331, 21.196], [3.258, 6.59, 20.707], [0.737, 3.083, 20.901], [3.226, 1.334, 22.662], [4.515, 6.583, 22.292], [5.666, 1.33, 22.719], [0.7, 8.253, 17.503], [2.46, 9.556, 16.957], [8.476, 8.33, 22.669], [0.706, 1.454, 17.176], [2.564, 1.08, 14.19], [4.889, 9.104, 14.085], [7.223, 2.349, 12.989], [3.667, -0.285, 14.58], [2.191, 3.486, 16.682], [4.579, 4.911, 18.18], [8.108, 6.222, 11.534], [6.695, 0.747, 15.356], [6.589, 4.404, 14.582], [10.554, 6.285, 13.38], [9.053, 7.813, 15.322], [4.926, -0.282, 17.147], [2.691, 2.101, 11.439], [2.156, 1.333, 18.654], [2.73, 7.506, 13.35], [1.525, 2.692, 10.783], [5.996, 8.142, 12.622], [8.043, 4.715, 12.393], [7.429, 10.124, 17.451], [7.174, 3.207, 17.103]]}, "run_times": ["melt and quench of 2 cells with the learned potential PET-MAD, 64 runs (164 atoms): 3,076 to 6,267 s each on 4 vCPUs (AMD EPYC).", "r²SCAN relaxation, 128 runs (164 atoms): 103 to 547 s each on 16 vCPUs (AMD EPYC, Intel Xeon).", "HSE06 single point, 4 runs (164 atoms): 415 to 1,285 s each on 16 vCPUs (AMD EPYC, Intel Xeon)."]}